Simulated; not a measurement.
{"formula": "Zr6PdN", "space_group": "P-1", "property": "optical response and colour of a metal", "method": {"name": "r²SCAN", "program": "dft", "known_error": "In our tests on 21 metals, its reflectance near 633 nm missed the measured one by 4 percentage points in the median, but by 19 to 28 in copper, TiN and AuAl₂, and in an earlier test by 38 in VN."}, "notes": ["The spectrum is that of independent particles, without local fields or spin–orbit coupling. The free electrons' damping isn't calculated, but taken as 0.1 eV. The transitions between bands are smeared by 0.1 eV, and their lifetimes, which would smooth peaks and dips, are left out.", "A reflectance is a flat surface's at normal incidence, and the colour is that of its mirror reflection in daylight. They and ε are means over polarisations. The film is free-standing and has that mean ε, and the sunlight is AM1.5G. The sphere is far smaller than the wavelength, and a value for a range is a mean over photon energy.", "The lowest plasmon is taken as the first energy at which ε₁ rises through zero with an ε₂ under 2, or under 5 if that zero is sharp. The strongest peak of energy loss can lie far higher. Over 8 eV ε₁ often grazes zero, so the plasmon can be many eV wide, and another zero could have counted. Its energy hasn't been tested against measurement."], "values": {"unscreened_plasma_energy_of_free_electrons_eV": 2.64, "least_unscreened_plasma_energy_over_polarisations_eV": 2.23, "polarisation_of_plasmon_and_onset": "in the direction in which the crystal conducts best", "lowest_plasmon_eV": 15.26, "interband_onset_eV": null, "reflectance_percent": {"450 nm": 53, "550 nm": 55, "633 nm": 55, "650 nm": 55}, "permittivity_at_633_nm": {"ε1": 0.3, "ε2": 22}, "interband_ε2": {"0.5 eV": 76, "0.75 eV": 48, "1 eV": 38, "1.25 eV": 32, "1.5 eV": 27, "2 eV": 22, "3 eV": 14, "5 eV": 7.8}, "colour_CIELAB": {"L*": 79, "a*": 0, "b*": 2, "C*": 2}, "sunlight_absorbed_by_an_opaque_piece_percent": 42, "daylight_through_a_10_nm_film_percent": 22, "width_of_hyperbolic_range_eV": 0.0, "absorption_of_a_small_sphere_in_water_um2_per_um3": {"400 to 700 nm": 15, "700 to 1350 nm": 5.0}, "mean_interband_ε2_from_800_to_2500_nm": 41}, "structure": {"cell": {"a": 5.132, "b": 5.733, "c": 5.888, "alpha": 98.08, "beta": 112.83, "gamma": 90.86}, "sites": [["Zr", "2i", 0.1091, 0.6316, 0.2464], ["Zr", "2i", 0.2666, 0.1785, 0.5222], ["Zr", "2i", 0.4362, 0.7067, 0.8396], ["Pd", "1a", 0, 0, 0], ["N", "1h", 0.5, 0.5, 0.5]], "relaxed_in": "r²SCAN", "starting_structure": "a calculated one from the Alexandria database"}, "ground_state": {"method": "r²SCAN", "program": "dft", "energy_above_hull_meV_per_atom": 102, "magnetic_order": "none"}, "notes_on_the_results": {"notes": ["The free electrons' plasma energy is 2.64 eV (3.0 at 31° from a, 2.6 at 37° from c and 2.2 at 34° from b). The plasmon is given for light polarised in the direction in which the crystal conducts best. That polarisation's ε₁ first rises through zero at 5.18 eV, but with an ε₂ of 7.5 that is too damped to count as a plasmon. The lowest zero that is sharp, or has little loss, is the plasmon at 15.26 eV.", "For light polarised in the direction in which the crystal conducts best, the ε₂ of the transitions between bands is already over 1 at 0.3 eV, the lowest energy that is looked at, so no onset is given. A clear window, in which it stays under 1 just above the plasmon, is looked for only where the plasmon lies under 5 eV.", "At 633 nm, by axis, ε is −2.4 + 25i at 26° from a, −0.23 + 21i at 53° from c and 3.6 + 20i at 18° from b. Depending on the polarisation, the reflectance runs from 51 to 59%, a contrast of 8 points.", "The absorption of a small sphere of it in water has no strong, clear peak between 0.5 and 5 eV, but rises to 62 μm² per μm³ by 5 eV. The sphere's plasmon needs ε₁ near −3.5 and a small ε₂.", "From 0.53 eV to 2.77 eV, ε₁ is negative for one polarisation and positive for another, and that is the widest of several such stretches. But to count as hyperbolic it has to be larger in size than ε₂ in both, and no such range is 0.05 eV wide. Within that stretch it comes nearest at 0.84 eV, where ε is −15 + 43i at 51° from b and 7.3 + 52i at 34° from a."]}, "run_times": {"this_property": ["r²SCAN single point with independent-particle optics (8 atoms, 392 k-points, 196-point k-mesh for the optics, 130 bands, k·p interpolation between the k-points): 35 s on 16 vCPUs (AMD EPYC)."]}}